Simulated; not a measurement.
{"formula": "Ti5RhPd4", "space_group": "P4/mmm", "property": "altermagnetism and spin splitting", "method": {"name": "r²SCAN", "program": "dft", "known_error": "Its classing of a given order agreed with a second analysis for all 137 antiferromagnets in our tests, so it is as sure as the calculated order and structure."}, "notes": ["In the calculated order, spins are parallel out to 2.85 Å, and opposed in all of the Ti3–Ti3 pairs at 3.52 Å and in all of the Ti1–Ti2 pairs at 3.81 Å. An element's sites are numbered as they come in the structure. The real crystal's pattern can be another.", "The remaining notes are on the crystal's structure and ground state.", "r²SCAN can give a metal moments that are too large, or that the real one lacks, and can choose the wrong order."], "caution": "The crystal's structure or ground state is in some doubt; see the notes after the results.", "values": {"is_altermagnet": false, "largest_spin_moment_within_a_sphere_μB": 0.65}, "structure": {"cell": {"a": 2.853, "c": 18.827}, "sites": [["Ti", "1a", 0, 0, 0], ["Ti", "2g", 0, 0, 0.2026], ["Ti", "2g", 0, 0, 0.4066], ["Rh", "1d", 0.5, 0.5, 0.5], ["Pd", "2h", 0.5, 0.5, 0.1017], ["Pd", "2h", 0.5, 0.5, 0.3044]], "relaxed_in": "r²SCAN", "starting_structure": "a calculated one from the Alexandria database"}, "ground_state": {"method": "r²SCAN", "program": "dft", "energy_above_hull_meV_per_atom": 28, "magnetic_order": "antiferromagnetic", "kind_of_order_is_decided_in_this_method": false}, "notes_on_the_results": {"notes": ["It isn't an altermagnet, since a translation takes one spin's atoms to the other's, which makes the two spins' bands the same at every k-point. None of the orders that were searched is one.", "The remaining notes are on the crystal's structure and ground state.", "The magnetic order is undecided, since the lowest states are too close to rank with confidence."]}}